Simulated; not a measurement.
{"formula": "SrMo6S8", "space_group": "R-3", "property": "phonon-limited electrical resistivity", "method": {"name": "An attempt at harmonic phonons and their coupling to the electrons by linear response in r²SCAN, without spin–orbit coupling, and then at the Boltzmann equation, whose result our own script scales to the converged plasma energy", "program": "dft", "known_error": "In our tests it gave 0.35 to 1.6 times the measured resistivities of 37 compounds, and typically 0.85 times."}, "caution": "Some of these results are doubtful; see the notes after them.", "values": {"resistivity_300K_microohm_cm": null}, "structure": {"cell": {"a": 9.314, "c": 11.624}, "sites": [["Sr", "3a", 0, 0, 0], ["Mo", "18f", 0.0134, 0.1704, 0.4053], ["S", "6c", 0, 0, 0.2467], ["S", "18f", 0.0115, 0.3768, 0.2517]], "relaxed_in": "r²SCAN", "starting_structure": "a measured one from the Crystallography Open Database"}, "ground_state": {"method": "r²SCAN", "program": "dft", "energy_above_hull_meV_per_atom": 0, "magnetic_order": "ferromagnetic", "kind_of_order_is_decided_in_this_method": false}, "notes_on_the_results": {"notes": ["No value is given. The ground state has moments, which a run in PBEsol didn't keep, and this calculation is of the crystal without them.", "It is a semimetal or a poor metal, with a plasma energy of 1.4 eV in r²SCAN, whose few carriers depend too much on the functional and the mesh. Its electrons' mean free path would be only a few atomic spacings, where the Boltzmann equation fails. The run's numbers follow all the same. They may be far off.", "The DFT code relaxed the crystal again in r²SCAN, where its volume is 0.7% smaller. Linear response gave its harmonic phonons and their coupling to the electrons, on a mesh that stands for a supercell 11 Å wide. The electrons' smearing of 0.4 eV, with which the phonons were calculated, can hide a weak charge-density wave. For the sums over the Fermi surface, the phonons and their coupling were interpolated onto a much denser mesh.", "By the Boltzmann equation, phonons give a perfect crystal 1197 μΩ cm at 300 K, as the inverse of its mean conductivity. It is 1275 in the plane of a and b, and 1068 along c.", "Carriers, in r²SCAN: a plasma energy of 1.38 eV, 0.78 states per eV per atom at the Fermi level, and a root mean square speed of 0.13 × 10⁶ m/s. The plasma energy is a root mean square over directions. It is 1.35 in the plane of a and b, and 1.44 along c. The density of states is averaged over much less than 0.1 eV, and a mean over that range differs from it.", "Scattering: λ = 2.33, and λ_tr = 2.11 with each collision counted by how much it turns the current. Half of λ_tr comes from phonons under 14.8 meV. The lifetime, by Drude's formula, is 2.14 fs.", "In μΩ cm, the resistivity is 1207 λ_tr over the square of the plasma energy in eV, times 0.96 for how fully 300 K excites the phonons, and times 0.93 for the rest: the current favours the states that scatter least, and the bands change within kT of the Fermi level. With only the temperature and the phonons' excitation changed, as in Ziman's formula, it rises by 0.360% per K at 300 K, and falls to 203 μΩ cm at 77 K, where that formula errs high. Half of the resistivity at 77 K comes from phonons under 12.8 meV.", "The mean free path, weighted by the current, is 0.556 nm. That is so short that a real crystal's resistivity would begin to saturate, below this value. A square wire 8 nm wide along c, the best of three directions at right angles, would have 1124 μΩ cm, if its walls scatter every electron diffusely. Wires in other directions may differ: in our two tests on cubic metals, they gave up to 7% more in NiAl, and about twice as much in ReO₃.", "By Drude's formula, the resistivity is scaled from the plasma energy on the Fermi surface's mesh to the converged one. The mean free path isn't scaled, and its change with the mesh isn't given. With an eighth of the points on the mesh for the Fermi surface, the resistivity comes out within 1%, and the wire's differs by 1%. The full mesh's density of states is within 3% of the converged one. The phonons' own mesh wasn't refined. At q = (0, 0, 1.5) and q = (0.5, 0, 0.5) in the reciprocal axes of the cell that is given, where a distortion would double the primitive cell, the phonons are merely interpolated, so an instability there could be missed.", "Its λ is over 1.3, and one so large is often overstated. In our test, three compounds with one got about two to four times the λ that measurements give. The resistivity rises with λ. The Fermi level lies on a narrow peak, where the density of states is 43% above its mean over about 0.2 eV either way. The smeared phonons don't feel that peak, and scattering would wash it out, so λ may be too high. Spin fluctuations are left out, and if they are strong here they would add to the resistivity.", "The remaining notes are on the crystal's structure and ground state.", "The magnetic order is undecided, since a rougher run with opposed spins, which are slight within the atomic spheres, ended near or below parallel spins and wasn't followed up. DFT often gives a metal weak moments that the real one lacks, so this one's may not be real.", "The ground state's Fermi level lies about 0.4 eV below a gap of about 1.2 eV, with 2 holes between them for every 15 atoms."]}, "run_times": {"this_property": ["r²SCAN single point (15 atoms, 32 k-points): 8 s on 4 vCPUs (AMD EPYC).", "r²SCAN single point (15 atoms, 324 k-points): 9 s on 16 vCPUs (AMD EPYC).", "r²SCAN relaxation (15 atoms, 128 k-points, 5 steps): 11 s on 16 vCPUs (AMD EPYC).", "r²SCAN DFPT electron–phonon coupling with its ground state, Boltzmann resistivity and Eliashberg equations (15 atoms, 108 k-points, 4-point q-mesh, 2,048-point fine k- and q-mesh): 37 min on 60 vCPUs (Intel Xeon).", "Together these used 37 vCPU-hours."]}}